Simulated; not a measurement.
{"material": "amorphous SiO₂", "defect": "F in place of O", "method": "These results are calculated by density functional theory, in the hybrid HSE06 unless a key names another functional. The film is modelled by 6 periodic cells, with no surface, which were chosen from 12 for a low energy, a wide gap and few dangling bonds. First the learned potential PET-MAD-S 1.6 quenched them from the melt at about 80 K/ps, with springs to keep hot anions from pairing. r²SCAN then aged each by keeping whichever of over 100 local disturbances lowered it, and r²SCAN+rVV10 relaxed it to zero stress. Plain r²SCAN then relaxed its atoms once more. Each site is a random O atom of a cell. The film only relaxes about the defect, and isn't melted or annealed with it, so an impurity that was there during growth may be bonded otherwise. Our plane-wave PAW DFT code relaxed each charge at fixed volume and spin, first in r²SCAN (500 eV) from distorted starts and from the neighbouring charges' structures, and then in HSE06 (450 eV) from the best of those, at the k-point (¼, ¼, ¼), with Γ too for the band edges. Spin–orbit coupling and zero-point motion are left out. Charged cells have Kumagai and Oba's correction, and vertical levels that of Gake et al., both in our own code, with the film's dielectric constants from perturbation theory in r²SCAN, at Γ in one to three of its cells.", "known_error": "In our tests, mostly on vacancies, H and main-group guests in oxides and nitrides, a site's thermodynamic level in HSE06 moved by 0.05 eV in VASP at the same structures (root mean square), by 0.2 in a cell four times as large, and by 0.2 with 60% more starts, which moved a mean of six sites by 0.1. Most hardly moved, and a few by 1 eV or more. Those starts moved HSE06's vertical levels by 0.4 eV, and formation energies in both HSE06 and r²SCAN by 0.2, apart from two sites in Si₃N₄. Where we compared them, HSE06's gaps of such cells lay from about 1.5 eV under measured ones (SiO₂ and AlN) to about 1 over (Nb₂O₅), so whether a level near an edge is in a real film's gap isn't settled.", "check_against_measurements": "In HSE06, eleven vertical levels in amorphous oxides were 0.9 eV from measured absorption, photoemission and detrapping energies (root mean square), which misses our bar of 0.6, though an absorption also has the attraction that these leave out. The error in a change was 1.2 eV, against 2.1 for predicting none. HSE06's thermodynamic levels in two silicate glasses failed against redox potentials in melts: under 80% of pairs were in order, and changes were worse than predicting none. A melt compensates each charge and these cells don't, and the errors follow the defect's charge, by about 1 eV for each unit.", "warnings": ["Some of these results are doubtful; see the notes after them."], "definitions": "A level is the Fermi level at which two relaxed charges are equal in energy, whatever barrier lies between them. A vertical level keeps the atoms of its first charge, and has no attraction between electron and hole. Each method's edges are its own highest filled and lowest empty levels of the same cell with nothing added. They can be tail states, and they and the film's own traps can lie on the miscoordinated atoms that a fast quench leaves. U is the level at which a charge gains an electron less that at which it loses one. It is given only at sites where every carrier is on or beside the defect, so its mean needn't be the difference of the mean levels. A carrier counts as spread if under about half of it lies in a sphere of 15 atoms' volume. So small a cell can't hold a shallow, hydrogen-like state. A state with no unpaired electron is spin-restricted. Each method has its own state of each charge, which is the lowest that it found, except that one with a spread carrier has to be 0.7 eV lower to count, and one with a carrier trapped elsewhere 0.5 eV. Charges that weren't tried can be lower, as the film itself can trap further carriers. A bond is any contact within 0.45 Å of the covalent radii's sum that no third atom bridges at over 80°. Formation energies have the Fermi level at the method's own valence edge, and exchange atoms with F₂ molecules and O₂ molecules. They leave out what the glass itself gained, where undoing the defect shows a gain. An atom's spin or share is that in its Voronoi cell.", "charges_tried": ["+1", "0", "−1"], "site": "5 of 6", "place_angstrom": [8.02, 5.79, 7.86], "bonds_of_the_O_that_was_there_in_r2scan": "Si at 1.61, Si at 1.62 Å", "the_host_cells_atoms_by_number_of_bonds_in_r2scan": {"O": {"2": 72}, "Si": {"4": 36}}, "structure_before_relaxing_made_from_the_r2scan_host": {"lattice_angstrom": [[11.877, -0.06, -0.297], [-0.068, 11.385, -0.465], [-0.317, -0.476, 11.243]], "positions_angstrom": {"O1": [5.76, 6.25, 10.24], "O2": [6.48, -0.36, 7.38], "O3": [9.84, 4.15, 0.96], "O4": [4.8, 6.81, 7.69], "O5": [5.25, 3.54, -0.12], "O6": [11.4, 9.49, 7.95], "O7": [1.22, 1.02, 10.57], "O8": [0.94, 4.47, 8.99], "O9": [3.06, 2.71, 9.34], "O10": [4.76, 6.53, 3.7], "O11": [6.75, 5.13, 1.15], "O12": [8.39, 1.08, 6.36], "O13": [3.46, 5.29, 9.33], "O14": [11.2, 0.19, 5.59], "O15": [4.84, 10.05, 8.8], "O16": [8.43, 9.53, -0.23], "O17": [0.31, 7.93, 6.27], "O18": [10.52, 5.15, 7.31], "O19": [1.69, 4.62, 3.09], "O20": [1.73, 10.85, 5.32], "O21": [11.64, 9.66, 3.37], "O22": [7.74, 4.56, 10.16], "O23": [7.79, 10.16, 4.8], "O24": [3.38, 1.71, 6.04], "O25": [1.14, 8.69, 1.66], "O26": [3.09, -0.08, 7.99], "O27": [7.16, 10.96, 9.42], "O28": [11.54, 10.78, 1.01], "O29": [11.13, 3.67, 3.34], "O30": [5.88, 9.14, 3.41], "O31": [1.48, 3.14, 5.09], "O32": [8.21, 7.13, 0.59], "O33": [2.55, 6.49, 1.58], "O34": [5.38, 1.32, 9.15], "O35": [4.0, 4.14, 4.92], "O36": [0.9, 0.68, 3.74], "O37": [10.39, 8.42, 1.27], "O38": [9.08, 2.22, 2.79], "O39": [0.43, 2.06, 1.6], "O40": [10.5, 5.2, 9.89], "O41": [5.85, 4.47, 8.34], "O42": [8.43, 3.48, 5.41], "O43": [0.14, 6.98, 8.76], "O44": [8.76, 6.06, 5.4], "O45": [2.18, 11.55, 1.0], "O46": [9.72, 10.61, 9.69], "O47": [0.37, 5.49, 5.24], "O48": [2.37, 10.06, 9.78], "O49": [11.27, 2.87, 10.47], "O50": [2.61, 6.65, 6.09], "O51": [4.87, 4.12, 2.52], "O52": [2.78, 4.05, 7.15], "O53": [8.74, 4.79, 3.16], "O54": [9.83, 7.63, 7.18], "O55": [2.08, 3.88, 0.6], "O56": [8.58, 0.67, 0.89], "O57": [3.46, 8.61, 2.96], "O58": [8.94, 10.24, 7.17], "O59": [8.21, 9.15, 2.38], "O60": [2.93, 8.65, 7.65], "O61": [7.23, 0.16, 3.11], "O62": [4.5, 8.36, 5.51], "O63": [6.49, 4.88, 4.53], "O64": [12.04, 5.45, 0.88], "O65": [10.86, 0.6, 8.24], "O66": [10.53, 2.55, 6.63], "O67": [8.22, 3.13, 7.99], "O68": [1.38, 7.4, 3.87], "O69": [1.12, 1.52, 7.31], "O70": [4.06, 1.26, -0.15], "O71": [6.72, 2.42, 1.75], "Si72": [2.38, 0.64, 6.76], "Si73": [1.17, 6.89, 5.38], "Si74": [8.08, 4.83, 4.62], "Si75": [5.0, 4.93, 3.92], "Si76": [8.91, 2.57, 6.63], "Si77": [0.38, 11.02, 4.43], "Si78": [1.68, 5.13, 1.58], "Si79": [2.34, -0.01, 11.17], "Si80": [4.96, 5.73, 8.9], "Si81": [11.41, 1.22, 6.86], "Si82": [0.97, 2.71, 0.21], "Si83": [2.16, 7.78, 2.51], "Si84": [0.64, 4.23, 4.26], "Si85": [2.52, 4.12, 8.73], "Si86": [3.27, 9.99, 8.44], "Si87": [7.87, 1.35, 2.16], "Si88": [11.62, 9.34, 1.76], "Si89": [11.41, 7.98, 7.39], "Si90": [5.91, 3.77, 1.33], "Si91": [10.19, 10.55, 8.15], "Si92": [8.62, 11.03, -0.79], "Si93": [7.47, 4.44, 8.57], "Si94": [5.99, -0.18, 8.91], "Si95": [4.7, 8.15, 3.91], "Si96": [9.28, 6.15, 6.92], "Si97": [3.75, 7.59, 6.74], "Si98": [-0.37, 5.43, 8.9], "Si99": [9.73, 3.69, 2.53], "Si100": [0.83, 0.6, 2.14], "Si101": [4.27, 1.99, 10.14], "Si102": [7.25, 6.03, -0.09], "Si103": [7.87, 10.96, 6.2], "Si104": [8.8, 8.56, 1.0], "Si105": [10.65, 4.21, 11.17], "Si106": [7.23, 10.04, 3.3], "Si107": [2.95, 3.27, 5.77], "F108": [8.02, 5.79, 7.86]}}, "gap_in_hse06_ev": 7.45, "gap_in_r2scan_ev": 6.3, "levels": [{"charges": "+1/0", "above_valence_edge_in_hse06_ev": 4.88, "below_conduction_edge_in_hse06_ev": 2.57, "above_valence_edge_in_r2scan_ev": 3.91, "notes_on_hse06": ["Here the spin changes on the atoms beside the F, and hardly on the F itself."]}, {"charges": "0/−1", "above_valence_edge_in_hse06_ev": 4.65, "below_conduction_edge_in_hse06_ev": 2.8, "above_valence_edge_in_r2scan_ev": 3.87, "notes_on_hse06": ["Here the spin changes on the atoms beside the F, and hardly on the F itself."]}, {"charges": "+1/−1", "above_valence_edge_in_hse06_ev": 4.76, "below_conduction_edge_in_hse06_ev": 2.69, "above_valence_edge_in_r2scan_ev": 3.89}], "vertical_levels": [{"from_charge": "0", "to_charge": "+1", "above_valence_edge_in_hse06_ev": 1.85, "below_conduction_edge_in_hse06_ev": 5.6}, {"from_charge": "0", "to_charge": "−1", "above_valence_edge_in_hse06_ev": 7.12, "below_conduction_edge_in_hse06_ev": 0.32}, {"from_charge": "−1", "to_charge": "0", "above_valence_edge_in_hse06_ev": 2.54, "below_conduction_edge_in_hse06_ev": 4.91}], "u_by_charge_in_hse06_ev": {"0": -0.24}, "states_in_hse06": [{"charge": "+1", "unpaired_electrons": 0, "lowest_of_the_charges_tried_at_fermi_levels": "below 4.76 eV", "formation_energy_in_hse06_ev": -2.51, "formation_energy_in_r2scan_ev": -1.62, "correction_included_in_hse06_ev": 0.44, "bonds_of_the_added_F": "Si at 1.73, Si at 1.77 Å", "unpaired_electrons_tried_in_either_method": [0], "starts": {"HSE06": 1, "r²SCAN": 9}, "largest_force_ev_per_angstrom": 0.023, "relaxed_positions_of_atoms_that_moved_over_0.15_angstrom": {"O12": [8.34, 1.06, 6.5], "O41": [5.91, 4.6, 8.27], "O44": [8.59, 5.94, 5.52], "Si96": [9.41, 6.13, 6.84], "F108": [8.15, 5.86, 7.99]}}, {"charge": "0", "unpaired_electrons": 1, "carriers": "on or beside the defect", "formation_energy_in_hse06_ev": 2.37, "formation_energy_in_r2scan_ev": 2.29, "bonds_of_the_added_F": "Si at 1.59 Å", "atoms_with_most_spin": [{"atom": "Si93", "spin": 0.55, "from_the_added_atom_angstrom": 2.8, "bonds": "O at 1.63, O at 1.63, O at 1.65 Å"}], "other_minima": [{"uncorrected_energy_over_this_in_hse06_ev": -0.15, "unpaired_electrons": 1, "carriers": "some trapped elsewhere in the film"}], "unpaired_electrons_tried_in_either_method": [1], "starts": {"HSE06": 2, "r²SCAN": 14}, "largest_force_ev_per_angstrom": 0.05, "relaxed_positions_of_atoms_that_moved_over_0.15_angstrom": {"O3": [9.77, 4.38, 1.11], "O17": [0.62, 8.06, 6.28], "O18": [10.21, 5.2, 7.55], "O27": [7.15, 11.1, 9.51], "O38": [8.96, 2.42, 2.83], "O40": [10.56, 5.33, 10.05], "O44": [8.2, 6.02, 5.82], "O49": [11.16, 2.95, 10.62], "O50": [2.77, 6.64, 6.04], "O53": [8.77, 4.98, 3.45], "O54": [10.06, 7.59, 6.61], "O60": [3.09, 8.63, 7.67], "O63": [6.4, 4.6, 4.53], "O67": [8.18, 2.9, 8.11], "Si74": [7.95, 4.79, 4.82], "Si89": [11.48, 7.99, 7.24], "Si96": [9.14, 6.36, 7.08], "Si99": [9.66, 3.87, 2.66], "Si105": [10.63, 4.32, 11.31], "F108": [8.3, 6.98, 8.28]}}, {"charge": "−1", "unpaired_electrons": 0, "carriers": "on or beside the defect", "lowest_of_the_charges_tried_at_fermi_levels": "above 4.76 eV", "formation_energy_in_hse06_ev": 7.02, "formation_energy_in_r2scan_ev": 6.16, "correction_included_in_hse06_ev": 0.42, "bonds_of_the_added_F": "Si at 1.66 Å", "shortest_new_or_shortened_unbridged_contacts_between_the_films_cations": ["Si93–Si96 at 2.36 Å"], "unpaired_electrons_tried_in_either_method": [0, 2], "starts": {"HSE06": 1, "r²SCAN": 14}, "largest_force_ev_per_angstrom": 0.018, "relaxed_positions_of_atoms_that_moved_over_0.15_angstrom": {"O3": [9.77, 4.34, 1.1], "O6": [11.31, 9.36, 7.94], "O18": [10.3, 5.13, 7.56], "O22": [7.85, 4.68, 10.09], "O38": [8.94, 2.4, 2.83], "O40": [10.61, 5.34, 10.07], "O41": [5.98, 4.54, 8.29], "O44": [8.19, 6.07, 5.79], "O49": [11.16, 2.93, 10.61], "O53": [8.82, 4.98, 3.43], "O54": [9.91, 7.45, 6.86], "O63": [6.44, 4.57, 4.46], "O64": [12.04, 5.45, 1.05], "O67": [8.22, 2.99, 8.1], "Si74": [7.99, 4.83, 4.82], "Si93": [7.66, 4.51, 8.45], "Si96": [8.89, 6.18, 7.31], "Si99": [9.66, 3.85, 2.66], "Si105": [10.62, 4.31, 11.31], "F108": [8.05, 7.22, 8.3]}}], "notes_on_the_results": {"warnings": ["HSE06 often shares a hole between two O in silica, as at five of our six sites of Al there, where spin resonance finds it on one."]}}